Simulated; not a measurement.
{"formula": "La3Si2O7Cl3", "space_group": "P2_1", "property": "electronic permittivity and Born charges", "method": {"name": "HSE06 perturbation theory, with the ions held, on the structure from r²SCAN", "program": "dft", "known_error": "In our tests of HSE06 on 19 crystals without moments, the electronic permittivity was typically 2% from the measured one, and at worst 35% too low."}, "notes": ["The indices and the reflectance, at normal incidence, hold well below the gap and above the vibrations, and the polarisability is by Clausius and Mossotti's relation. A single permittivity is a mean over directions, and the single index and the reflectance follow from the mean electronic permittivity. The principal indices are listed lowest first, and the birefringence is their spread.", "Tensors have x along a and y in the plane of a and b, and a Born tensor is that of the atom at its site's listed position, with a row for each direction of the field. An element's sites are numbered in the structure's order.", "The structure's stability wasn't tested in HSE06.", "The remaining notes are on the crystal's structure and ground state.", "The gap in r²SCAN is typically 20 to 30% too narrow, by our tests."], "values": {"electronic_permittivity": 3.45, "refractive_index": 1.86, "principal_refractive_indices": [1.842, 1.855, 1.871], "birefringence": 0.03, "reflectance_below_the_gap": 0.09, "electronic_polarisability_Å3_per_formula_unit": 26.3, "electronic_permittivity_tensor": [[3.5, 0, 0.01], [0, 3.39, 0], [0.01, 0, 3.44]], "born_charges_e": [{"site": "La1", "mean": 4.18, "tensor": [[4.34, -0.06, 0.12], [-0.05, 3.97, -0.21], [0.16, -0.22, 4.23]]}, {"site": "La2", "mean": 4.14, "tensor": [[4.12, 0.02, -0.07], [0.02, 3.95, 0.45], [-0.05, 0.46, 4.34]]}, {"site": "La3", "mean": 4.15, "tensor": [[4.03, 0.38, -0.13], [0.39, 4.52, -0.18], [-0.2, -0.18, 3.91]]}, {"site": "Si1", "mean": 3.28, "tensor": [[3.06, 0.28, 0.04], [0.12, 3.52, -0.4], [0.17, -0.05, 3.25]]}, {"site": "Si2", "mean": 3.36, "tensor": [[3.35, 0.05, 0.15], [0.05, 3.02, 0.16], [-0.07, -0.09, 3.72]]}, {"site": "O1", "mean": -2.15, "tensor": [[-2.53, 0.11, -0.2], [0.12, -2.12, -0.29], [-0.24, -0.22, -1.79]]}, {"site": "O2", "mean": -2.16, "tensor": [[-2.67, -0.31, 0.03], [-0.32, -1.34, -0.2], [0.11, -0.1, -2.46]]}, {"site": "O3", "mean": -2.16, "tensor": [[-1.78, -0.17, 0.29], [-0.12, -3.17, -0.26], [0.32, -0.38, -1.54]]}, {"site": "O4", "mean": -2.21, "tensor": [[-2.17, -0.04, -0.08], [0.03, -2.34, 0.11], [-0.04, 0.02, -2.12]]}, {"site": "O5", "mean": -1.99, "tensor": [[-1.37, 0.07, 0.04], [0.13, -1.69, 0.74], [0.07, 0.73, -2.91]]}, {"site": "O6", "mean": -2.24, "tensor": [[-2.04, -0.11, 0.07], [-0.13, -2.3, 0.19], [0.11, 0.09, -2.38]]}, {"site": "O7", "mean": -2.21, "tensor": [[-1.99, -0.33, -0.19], [-0.3, -2.37, 0.85], [-0.2, 0.81, -2.27]]}, {"site": "Cl1", "mean": -1.33, "tensor": [[-1.39, -0.07, -0.06], [-0.06, -1.72, 0.28], [-0.12, 0.27, -0.87]]}, {"site": "Cl2", "mean": -1.33, "tensor": [[-1.48, 0.09, -0.07], [0.05, -1.01, 0.38], [-0.06, 0.37, -1.5]]}, {"site": "Cl3", "mean": -1.34, "tensor": [[-1.49, 0.03, 0.06], [0.04, -0.91, 0.33], [0.05, 0.35, -1.61]]}]}, "structure": {"cell": {"a": 5.382, "b": 12.168, "c": 7.929, "beta": 108.82}, "sites": [["La", "2a", 0.0229, 0, 0.4213], ["La", "2a", 0.2878, 0.9745, 0.9707], ["La", "2a", 0.4359, 0.2535, 0.2999], ["Si", "2a", 0.217, 0.6611, 0.9347], ["Si", "2a", 0.3903, 0.5494, 0.3156], ["O", "2a", 0.0884, 0.1226, 0.129], ["O", "2a", 0.1008, 0.5075, 0.3072], ["O", "2a", 0.2698, 0.7876, 0.9021], ["O", "2a", 0.359, 0.5935, 0.811], ["O", "2a", 0.377, 0.6219, 0.1381], ["O", "2a", 0.4125, 0.9487, 0.6966], ["O", "2a", 0.4474, 0.1112, 0.5031], ["Cl", "2a", 0.0122, 0.75, 0.4937], ["Cl", "2a", 0.1593, 0.3743, 0.9405], ["Cl", "2a", 0.4583, 0.8803, 0.3362]], "relaxed_in": "r²SCAN", "starting_structure": "a measured one from the Crystallography Open Database"}, "ground_state": {"method": "r²SCAN", "program": "dft", "energy_above_hull_meV_per_atom": 0, "magnetic_order": "none"}, "run_times": {"this_property": ["HSE06 single point (30 atoms, 6 k-points): 27 s on 16 vCPUs (Intel Xeon).", "HSE06 DFPT permittivity and Born charges with their ground state (30 atoms, 6 k-points, further k-points of its own for the field's response): 2.2 min on 16 vCPUs (AMD EPYC).", "Together these used 42 vCPU-minutes."]}}